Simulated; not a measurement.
{"formula": "TaNi2Rh", "space_group": "Amm2", "property": "optical response and colour of a metal", "method": {"name": "r²SCAN", "program": "dft", "known_error": "In our tests on 21 metals, its reflectance near 633 nm missed the measured one by 4 percentage points in the median, but by 19 to 28 in copper, TiN and AuAl₂, and in an earlier test by 38 in VN."}, "notes": ["The spectrum is that of independent particles, without local fields or spin–orbit coupling. The free electrons' damping isn't calculated, but taken as 0.1 eV. The transitions between bands are smeared by 0.1 eV, and their lifetimes, which would smooth peaks and dips, are left out.", "A reflectance is a flat surface's at normal incidence, and the colour is that of its mirror reflection in daylight. They and ε are means over polarisations. The film is free-standing and has that mean ε, and the sunlight is AM1.5G. The sphere is far smaller than the wavelength, and a value for a range is a mean over photon energy.", "The lowest plasmon is taken as the first energy at which ε₁ rises through zero with an ε₂ under 2, or under 5 if that zero is sharp. The strongest peak of energy loss can lie far higher. Over 8 eV ε₁ often grazes zero, so the plasmon can be many eV wide, and another zero could have counted. Its energy hasn't been tested against measurement."], "structure": {"cell": {"a": 4.243, "b": 5.354, "c": 9.075}, "sites": [["Ta", "2a", 0, 0, 0], ["Ta", "2b", 0.5, 0, 0.3305], ["Ni", "2a", 0, 0, 0.5023], ["Ni", "2b", 0.5, 0, 0.8297], ["Ni", "4d", 0, 0.2395, 0.7534], ["Rh", "4e", 0.5, 0.2417, 0.5861]], "relaxed_in": "r²SCAN", "starting_structure": "a calculated one, made by putting other elements into a structure from the Materials Project or the Crystallography Open Database and relaxing it with the learned potential PET-OMat"}, "values": {"unscreened_plasma_energy_of_free_electrons_eV": 2.07, "polarisation_of_plasmon_and_onset": "none, as they are those of the mean ε", "lowest_plasmon_eV": 15.44, "interband_onset_eV": null, "reflectance_percent": {"450 nm": 60, "550 nm": 61, "633 nm": 60, "650 nm": 61}, "permittivity_at_633_nm": {"ε1": 11, "ε2": 37}, "interband_ε2": {"0.5 eV": 39, "0.75 eV": 38, "1 eV": 36, "1.25 eV": 41, "1.5 eV": 40, "2 eV": 36, "3 eV": 26, "5 eV": 11}, "colour_CIELAB": {"L*": 82, "a*": -1, "b*": 1, "C*": 1}, "sunlight_absorbed_by_an_opaque_piece_percent": 40, "daylight_through_a_10_nm_film_percent": 11, "width_of_hyperbolic_range_eV": 0.0, "absorption_of_a_small_sphere_in_water_um2_per_um3": {"400 to 700 nm": 7.9, "700 to 1350 nm": 2.4}, "mean_interband_ε2_from_800_to_2500_nm": 39}, "ground_state": {"method": "r²SCAN", "program": "dft", "energy_above_hull_meV_per_atom": 8, "magnetic_order": "none"}, "notes_on_the_results": {"notes": ["The free electrons' plasma energy is 2.07 eV (2.0 along a, 2.1 along b and 2.0 along c). The mean ε₁ first rises through zero at 0.22 eV, but with an ε₂ of 67 that is too damped to count as a plasmon. The lowest zero that is sharp, or has little loss, is the plasmon at 15.44 eV.", "Up to 8 eV, the mean ε₂ of the transitions between bands has local peaks of 43 at 0.6 eV and 40 at 1.4 eV. It is already over 1 at 0.3 eV, the lowest energy that is looked at, so no onset is given. A clear window, in which it stays under 1 just above the plasmon, is looked for only where the plasmon lies under 5 eV.", "At 633 nm, by axis, ε is −0.81 + 33i along a, 17 + 38i along b and 17 + 39i along c. Depending on the polarisation, it reflects 62% along a, 60% along b and 60% along c, a contrast of 2 points.", "The absorption of a small sphere of it in water has no strong, clear peak between 0.5 and 5 eV, but rises to 46 μm² per μm³ by 5 eV. The sphere's plasmon needs ε₁ near −3.5 and a small ε₂.", "From 2.45 eV to 3.41 eV, ε₁ is negative for one polarisation and positive for another, and that is the widest of several such stretches. But to count as hyperbolic it has to be larger in size than ε₂ in both, and no such range is 0.05 eV wide. Within that stretch it comes nearest at 3.08 eV, where ε is 6.9 + 21i along a, −2.7 + 27i along b and −11 + 30i along c."]}, "run_times": {"this_property": ["r²SCAN single point with independent-particle optics (8 atoms, 576 k-points, 144-point k-mesh for the optics, 140 bands, k·p interpolation between the k-points): 1.9 min on 4 vCPUs (AMD EPYC)."]}}